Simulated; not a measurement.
{"film": "NiSi", "face": "NiSi(111)", "precursor": "Ni(EtCp)2", "co_reactants": ["SiH3N(CH3)2"], "abbreviations": {"EtCpH": "1-ethylcyclopentadiene, C7H10", "EtCp": "ethylcyclopentadienyl, C7H9"}, "about": "A calculated cycle of thermal atomic layer deposition (ALD), in growth on one face of the film itself, so it says nothing of nucleation on another material. Its values are calculated, and use a measurement only where they say so. The precursor and the process may never have been tried, and volatility wasn't calculated. * marks an adsorbed species, (g) a gas and (s) a solid. Formulas show which atoms are joined, and no multiple bonds.", "caveat": "In rev-vdW-DF2's tests of this slab with Cl, CO and an adatom, a finer k-mesh than the energies' moved an energy of adsorption by up to 0.01 eV (0.8%), a wider cell (where the site was the same) by 0.009 eV (0.7%), and more held layers by 0.03 eV (2.3%), where the percentages are of those energies' mean size.", "series": ["Thermal ALD on NiSi(111) with SiH3N(CH3)2, in which the metal's precursor changes", "Thermal ALD on NiSi(111) from Ni(EtCp)2, in which the co-reactant changes", "Thermal ALD from Ni(EtCp)2 and SiH3N(CH3)2, in which the film or its face changes"], "conditions": "Ni(EtCp)2 at 10 Pa for 2 s, then SiH3N(CH3)2 at 100 Pa for 10 s, each followed by 5 s in vacuum.", "method": {"slab": "The slab was cut from the crystal at rev-vdW-DF2's lattice (a = 5.156, b = 3.364, c = 5.600 Å), and is 8.2 Å thick, with its lowest 57% of atoms held and Ni and Si outermost. In rev-vdW-DF2 it had the lowest surface energy, by only 1 to 3%, of 39 endings of 9 low-index faces that aren't polar, each in its smallest cell, at chemical potentials midway between those of the film's equilibria with its two neighbouring solids.", "dft": "Plane-wave PAW DFT in our DFT code. Each adsorbed fragment and each step was calculated alone on a slab about 11 to 14 Å wide. Learned potentials proposed poses and paths, and rev-vdW-DF2 gave the structures and the adsorbates' harmonic vibrations. r²SCAN+rVV10, optB88-vdW and RPBE are single points on those. optB88-vdW is close kin to rev-vdW-DF2, so their agreement shows little. RPBE has no dispersion, and can leave a molecule unbound on those structures, which acts as a false barrier to its landing, so its kinetics means little for bulky precursors.", "network": "The steps were listed by rule: the loss of each ligand, the scissions of small fragments, chosen transfers of H and of ligands, and the ways to volatile products. A step outside that list may be faster. A metal complex or silane that any of our cycles doses is taken only in the pose in which it lands, even where a step makes it on the face. Some have a form that is lower by 0.2 to about 2 eV, so such a step can be far too slow. A larger ligand breaks down only by the one or two routes that a rough search with the learned potential PET-MAD found easiest, and takes H in one order. That choice matters: for one Ru precursor, adding other cycles' carbon fragments cut the growth 7 to 600 times, and the precursor's own deposition thousands of times.", "rates": "Harmonic transition-state theory, on the adsorbates' own modes less a saddle's lowest, with those under 50 cm⁻¹ raised to that, and ideal gases with their full entropy. There's no tunnelling, and equivalent paths count once. Diffusion and a molecule's landing in its adsorbed state are assumed to have no barrier. An atom joins or leaves a solid, with no barrier, as a bare adatom. On a flat face a lone one usually lies well above the solid, so the last ligand may leave more easily at a real step or island. A metal atom can also do so with one of the face's O, as at a kink, and in a further run with one halogen. Either can give etching, which may or may not be real. Where DFT's layers of a compound film's own elements, or of Al or Zn, gather into islands, atoms also pass straight between those and the solids, which can speed etching as well as growth, though a step's values are a lone adatom's. Other atoms first have to leave theirs.", "simulation": "Our own mean-field rate equations, with 15 sites a nm² and nothing fitted to measurements, ran from the clean face for up to 100 cycles. Residues can go on building up for thousands, so even a growth that isn't marked as still changing may later fall, or stop. By-products never return, one with a metal, Si or B but no C or H leaves no faster than its vapour pressure in that functional allows (where it isn't also a reactant, and the calculated solids and 100 Pa of O2 can make it up; RPBE's is often many powers of ten above the others', and can give false etching), and the face keeps its structure. In a cycle, residues stay on top and block the face, and a solid that their chemical potentials favour is only noted. The precursor was also run by itself, on the steps that all its cycles on this face share, and once more with its metal's carbides, nitrides, oxides and phosphides free to grow and one atomic layer of the film within reach. Any carbon of its own can also become graphite, with no barrier, in a third such run, and in no other. In those three its own O, and its N except on a nitride, are crowded as its other fragments are. No other solid has a surface of its own, so the model can miss the growth of an oxide that ends a real window. The cycles ended sooner only where they repeated exactly, or were very slow to integrate. Any others are marked as still changing if their deposit varied by over 5% plus 0.005 atoms a nm² in the last 30, unless they swing. A swing's mean can depend on the time steps. The metal and each calculated compound of the film's two elements can grow, with no barrier to nucleation or to mixing, though a bare metal atom reaches a compound only through its pure solid, and one atomic layer of the earlier film can react in each cycle, or in the whole of a reactant's run by itself. Many windows rest on that depth. Si or B that nothing takes up stays adsorbed, so its dose limits itself by assumption. Bare foreign adatoms that are under 1e-20 a site name no solid, unless the face also holds islands of them, or bare carbon chains.", "crowding": "A fragment's binding weakens as in DFT's layers of it, or of one with the same two or more atoms other than H, and steeply beyond the densest, which a small cell can make too sharp for a large ligand. Any other, and NH3, is raised by the layer's spreading pressure times its van der Waals footprint, and if it's volatile by at most its binding. Any attraction in DFT's layers is left out, unless single atoms gather into islands. A gas with a calculated vapour pressure counts as volatile above 1e-4 Pa, a sharp switch that can itself start or stop the growth. Only this cycle's own layers lend their curves, so another cycle on this face may crowd the same fragment differently. A molecule that may lie on top of the layer takes almost no room, so one that evaporates slowly can pile up past a layer. A metal complex's saddle is raised as its reactants are, and any other by the mean of its two sides. There are no hydrogen bonds between unlike species, so NH3 and H2O are hindered too much. In 5678 of our rev-vdW-DF2 calculations of a fragment or a saddle in a layer of another, made after this rule was chosen, the mean rise was 0.52 eV, and 0.80 eV by this rule, whose mean error was 0.50 eV (77% of the rises' mean size). 40% of those layers were of O, CO, Cl or F, and 75% on pure metals. A full layer can jam, since a step's products need their whole size in it, which can give a false lack of growth. Growth can be very sensitive to those sizes: making one residue 7% smaller cut one cycle's a hundredfold, and giving fragments that differ only in H their own sizes, in place of one, moved some onsets by over 200 K, in several functionals alike. The model also assumes that H crowds only H, that bare metal atoms crowd only each other, that a co-reactant's own O, N, halogen, Si, B, Al or Zn species crowd only each other (but for O beside a halide or oxide precursor), and that all the rest crowd each other. In DFT's layers those groups do crowd each other. The assumption stands in for a real layer's defects and for reactions on top of it, so the groups' amounts can add up to more than a real face holds. One further run has a single group. Where a layer was calculated in two cells, and its lone fragment binds more strongly in the wider one than in the narrower, that gain is left out, as is any smaller repulsion."}, "checks_against_measurements": ["This model missed our pass mark against published processes (70% of each outcome right, and temperatures within 50 K, better than guessing their median and 75% in order). So did an earlier version, whose cases guided its changes. It ran at its own doses, on flat faces, and is fitted to no case, but wasn't built blind to any. Growth counted, self-limited or not, at any temperature that the paper tried, unless one foreign solid stayed favoured. The figures are rev-vdW-DF2's. Its new cases are too few for a pass. Of 6 processes that grew the metal, it grew it in 3, but all of those are just old cases with one more dose. In 6 that grew an oxide or a nitride, it grew no metal, but nothing else either. For 7 precursors, its temperatures of decomposition were a mean 219 K from the published ones (42% of the absolute temperature; +162 K with its sign), or 120 K (23%; +40 K) if their carbon can become graphite, against 85 K for guessing their median. Many of the published ones are only upper bounds, and one is disputed. On the old cases, which are no test of the changes, it grew the metal in 19 of the 24 that did (RPBE in 4, and rev-vdW-DF2 in 2 if every adsorbate crowds every other), and wrongly in 3 of the 11 that didn't. It was off by 78 K (16%; +58 K) in 18 lowest reported temperatures of growth, against 47 K for guessing, and by 267 K (50%; +255 K) in 8 of decomposition, or 126 K (24%; +37 K) with graphite, against 86 K. Temperatures outside 50 to 650 °C count as those ends, and without graphite 9 of the 15 precursors didn't decompose below 650 °C. Most of the processes that grew the metal burn the ligands of Ru, Rh or Ir, and none confirms the model's growth from a chloride, or of a silicide or an aluminide.", "Against the tabulated enthalpies of 26 whole reactions of 12 precursors (halides, carbonyls and RuO₄), for each molecule of precursor, the mean absolute error was 1.57 eV (47% of the mean size) in rev-vdW-DF2, 1.59 (47%) in r²SCAN+rVV10, 1.94 (57%) in optB88-vdW and 1.76 (52%) in RPBE. Every one was too far uphill in every method, so the methods' spread doesn't show this error. VASP repeated three of them in all but RPBE, and was a further 0.05 to 0.36 eV uphill (2% to 13% of the error). In rev-vdW-DF2, 93 differences between them of over 0.3 eV (5.1 on average) were 15% off, and 95% had the right sign. So rev-vdW-DF2 missed our pass mark (0.5 eV and 15%). For 3 that burn two precursors' ligands, the mean absolute error was 5.53 eV (8.9% of the mean size) in rev-vdW-DF2, 4.46 (7.1%) in r²SCAN+rVV10, 5.67 (9.1%) in optB88-vdW and 4.88 (7.8%) in RPBE. So rev-vdW-DF2 missed our pass mark (the same).", "Against 15 barriers of small molecules on Ru, Rh, Ir and NiAl, derived from measurements (three are those of functionals that match molecular beams, one of them RPBE), the mean absolute error was 0.41 eV (46% of the mean size) in rev-vdW-DF2, 0.50 (55%) in r²SCAN+rVV10, 0.35 (39%) in optB88-vdW and 0.16 (18%) in RPBE. On average rev-vdW-DF2 put the 7 from the gas 0.56 eV (77%) too low, the 5 splittings on the surface 0.29 eV (31%) too low and the 3 recombinations 0.28 eV (22%) too high. In rev-vdW-DF2, 29 differences between them of over 0.2 eV (0.87 on average) were 58% off, and 86% had the right sign. So rev-vdW-DF2 missed our pass mark (0.2 eV and 25%, with differences under 50% off and 85% right in sign). RPBE met it. Trends between faces are barely tested. No measured case had a halogen, a precursor or a large ligand, or was on Mo or a silicide.", "Against 9 binding energies of H, O and small molecules on Ru, Rh and Ir, derived from measurements, the mean absolute error was 0.33 eV (29% of the mean size) in rev-vdW-DF2, 0.49 (43%) in r²SCAN+rVV10, 0.33 (29%) in optB88-vdW and 0.29 (25%) in RPBE. In rev-vdW-DF2, all of them were too strong. RPBE's error is mostly that of NH₃ and two alkanes, which it binds too weakly or not at all. In rev-vdW-DF2, 7 differences between them of over 0.2 eV (0.61 on average) were 25% off, and 100% had the right sign. So rev-vdW-DF2 missed our pass mark (0.2 eV and 25%, with differences under 50% off and 85% right in sign). Trends between faces are barely tested. No measured case had a halogen, a precursor or a large ligand, or was on Mo or a compound."], "this_network": {"fragments": 94, "steps": {"with a saddle": 130, "with no saddle on their lowest proposed path": 2, "with an estimated top": 3}, "layers": 16}, "how_steps_are_given": "Each functional's list is the reaction energy and the barrier (electronic, in eV), and log10 of the rate constant per second at 200, 300 and 400 °C. All are for the bare face, and count from reactants that lie apart, so crowding changes them. A rate is the constant times each reactant's coverage, and a landing's is for one site at its dose's pressure. The bonds and the prefactor are rev-vdW-DF2's, and the prefactor goes with the electronic barrier at 300 °C. The lists of fastest steps rank only scissions, chosen transfers and desorption, and not additions or most other reverse steps, which may be faster.", "cycle": {"simulation": "rev-vdW-DF2's at 400 °C", "outcome": "no growth of NiSi, with solid SiC favoured", "route": "A closed route for one unit of film, which doesn't run at any useful rate. It's pieced together from the commonest steps in any of that simulation's cycles, with a preference for taking up a co-reactant and for ordinary by-products.", "net": {"reaction": "Ni(EtCp)2(g) + SiH3N(CH3)2(g) → NiSi(s) + 2 cyclo[C(CHCH3)CHCHCHCH](g) + CH3NCH2(g) + 3 H2(g)", "electronic energy, and free energy at 200, 300 and 400 °C with each gas at 1 bar, in eV": {"rev-vdW-DF2": [1.71, -1.35, -1.87, -2.41], "r²SCAN+rVV10": [2.55, -1.03, -1.56], "optB88-vdW": [1.81, -1.24, -1.77, -2.3], "RPBE": [1.31, -1.75, -2.27, -2.8]}, "by_other_methods": {"about": "Enthalpy at 298 K, partly from measurement. The gases and the solid's free atoms are in each method, in Gaussians, with rev-vdW-DF2's vibrations. The atoms condense by their elements' measured enthalpies of sublimation (CRC Handbook, 2000), and a compound forms from its elements in rev-vdW-DF2. It has no spin–orbit coupling, whose lowering of a heavy atom would put deposition further downhill. No rate or simulation uses it. Against the tabulated enthalpies of 12 reductions of gaseous halides and oxides by H₂, the mean absolute error was 0.46 eV (20% of the mean size) in ωB97M-V, 0.55 (23%) in ωB97M(2) and 0.35 (15%) in CCSD(T). So ωB97M-V missed our pass mark (0.5 eV and 15%). On the 26 reactions by which the slabs' methods were checked, the mean absolute error was 0.72 eV (21% of the mean size) in ωB97M-V, 0.85 (25%) in ωB97M(2) and 0.32 (9.4%) in CCSD(T). On the 3 that burn ligands, the mean absolute error was 1.68 eV (2.7% of the mean size) in ωB97M-V, 1.68 (2.7%) in ωB97M(2) and 0.32 (2.1%) in CCSD(T) (on the 1 that gave a value). No scored case had Rh or Ir. The double hybrid ωB97M(2) can break down on Ni and Co complexes: it gives 4.0 eV for Ni(CO)4 → Ni + 4 CO, over twice CCSD(T)'s 1.9. No scored case had Co.", "enthalpy_at_25_°C_eV": {"ωB97M-V": 1.82, "ωB97M(2)": 2.7}}}, "doses": [{"dose": "Ni(EtCp)2", "sum": "Ni(EtCp)2(g) + Si* → NiSi(s) + 2 cyclo[C(CHCH3)CHCHCHCH](g) + H2(g)", "steps": [{"step": "Ni(EtCp)2(g) → Ni(EtCp)2*", "rev-vdW-DF2": [-2.15, 0.0, 3.7, 3.7, 3.6], "r²SCAN+rVV10": [-2.03, 0.0, 3.7, 3.7, 3.6], "optB88-vdW": [-2.21, 0.0, 3.7, 3.7, 3.6], "RPBE": [-0.59, 0.0, 1.8, 0.9, 0.3]}, {"step": "Ni(EtCp)2* → Ni(cyclo[C(CHCH3)CHCHCHCH])(EtCp)* + H*", "rev-vdW-DF2": [-1.63, 0.95, 4.9, 6.5, 7.6], "r²SCAN+rVV10": [-1.93, 1.0, 4.3, 6.0, 7.2], "optB88-vdW": [-1.55, 0.94, 4.9, 6.5, 7.6], "RPBE": [-0.31, 0.81, 6.3, 7.6, 8.5], "bonds_at_the_saddle": "C–H 1.68 Å", "log10_prefactor": 14.8}, {"step": "Ni(cyclo[C(CHCH3)CHCHCHCH])(EtCp)* → Ni(EtCp)* + cyclo[C(CHCH3)CHCHCHCH]*", "rev-vdW-DF2": [-1.09, 8.9, 9.8, 10.5], "r²SCAN+rVV10": [-1.11, 0.67, 7.1, 8.4, 9.3], "optB88-vdW": [-1.11, 0.32, 10.8, 11.5, 11.9], "RPBE": [-1.63, 0.0, 13.0, 13.1, 13.1], "bonds_at_the_saddle": "Ni–C 2.87 Å", "log10_prefactor": 14.3}, {"step": "Ni(EtCp)* → Ni(cyclo[C(CHCH3)CHCHCHCH])* + H*", "rev-vdW-DF2": [-0.65, 0.71, 6.5, 7.6, 8.4], "r²SCAN+rVV10": [-0.82, 0.72, 6.5, 7.6, 8.4], "optB88-vdW": [-0.63, 0.7, 6.6, 7.7, 8.5], "RPBE": [-0.5, 0.73, 6.4, 7.5, 8.3], "bonds_at_the_saddle": "C–H 1.80 Å", "log10_prefactor": 13.9}, {"step": "Ni(cyclo[C(CHCH3)CHCHCHCH])* → Ni* + cyclo[C(CHCH3)CHCHCHCH]*", "rev-vdW-DF2": [0.47, 1.0, 1.8, 3.7, 5.0], "r²SCAN+rVV10": [0.54, 1.02, 1.7, 3.5, 4.9], "optB88-vdW": [0.46, 0.99, 2.0, 3.8, 5.1], "RPBE": [0.53, 1.18, 0.0, 2.1, 3.7], "bonds_at_the_saddle": "Ni–C 2.14 Å", "log10_prefactor": 12.5}, {"step": "cyclo[C(CHCH3)CHCHCHCH]* → cyclo[C(CHCH3)CHCHCHCH](g)", "times": "2", "rev-vdW-DF2": [2.38, 2.38, -5.8, -1.5, 1.5], "r²SCAN+rVV10": [2.71, 2.71, -9.3, -4.4, -1.0], "optB88-vdW": [2.36, 2.36, -5.5, -1.3, 1.7], "RPBE": [0.95, 0.95, 9.5, 11.1, 12.2], "log10_prefactor": 19.5}, {"step": "2 H* → H2*", "rev-vdW-DF2": [1.15, 1.33, -0.4, 2.0, 3.7], "r²SCAN+rVV10": [1.43, 1.52, -2.3, 0.4, 2.3], "optB88-vdW": [1.15, 1.39, -1.0, 1.5, 3.2], "RPBE": [1.08, 1.35, -0.6, 1.8, 3.5], "bonds_at_the_saddle": "H–H 0.88 Å", "log10_prefactor": 13.7}, {"step": "H2* → H2(g)", "rev-vdW-DF2": [0.07, 0.07, 10.9, 10.9, 10.8], "r²SCAN+rVV10": [0.06, 0.06, 11.0, 11.0, 10.9], "optB88-vdW": [0.08, 0.08, 10.7, 10.7, 10.7], "RPBE": [-0.02, 0.0, 11.8, 11.6, 11.4], "log10_prefactor": 11.5}, {"step": "Ni* → Ni(s)", "reaction_energy_eV": {"optB88-vdW": 0.49, "RPBE": 0.59}}, {"step": "Ni(s) + Si* → NiSi(s)", "reaction_energy_eV": {"rev-vdW-DF2": -0.52, "r²SCAN+rVV10": -0.36, "RPBE": -0.45}}]}, {"dose": "SiH3N(CH3)2", "sum": "SiH3N(CH3)2(g) → CH3NCH2(g) + 2 H2(g) + Si*", "steps": [{"step": "SiH3N(CH3)2(g) → SiH3N(CH3)2*", "rev-vdW-DF2": [-1.21, 0.0, 5.0, 4.9, 4.9], "r²SCAN+rVV10": [-1.4, 0.0, 5.0, 4.9, 4.9], "optB88-vdW": [-1.24, 0.0, 5.0, 4.9, 4.9], "RPBE": [-0.09, 0.0, -0.3, -0.1, 0.0]}, {"step": "SiH3N(CH3)2* → SiH2N(CH3)2* + H*", "rev-vdW-DF2": [-1.13, 0.08, 11.5, 11.6, 11.7], "r²SCAN+rVV10": [-1.3, 0.06, 11.7, 11.7, 11.8], "optB88-vdW": [-1.07, 0.13, 11.0, 11.2, 11.3], "RPBE": [-1.14, 0.12, 11.1, 11.3, 11.4], "bonds_at_the_saddle": "Si–H 1.51 Å", "log10_prefactor": 12.3}, {"step": "SiH2N(CH3)2* → SiHN(CH3)2* + H*", "rev-vdW-DF2": [-0.47, 0.66, 6.2, 7.3, 8.1], "r²SCAN+rVV10": [-0.66, 0.54, 7.4, 8.3, 8.9], "optB88-vdW": [-0.39, 0.77, 5.0, 6.3, 7.3], "RPBE": [-0.4, 0.74, 5.3, 6.6, 7.5], "bonds_at_the_saddle": "Si–H 2.11 Å", "log10_prefactor": 13.1}, {"step": "SiHN(CH3)2* → N(CH3)2* + SiH*", "rev-vdW-DF2": [-0.39, 0.2, 11.6, 11.9, 12.1], "r²SCAN+rVV10": [-0.43, 0.19, 11.6, 12.0, 12.2], "optB88-vdW": [-0.41, 0.21, 11.4, 11.8, 12.0], "RPBE": [-0.66, 0.05, 13.0, 13.1, 13.1], "bonds_at_the_saddle": "N–Si 2.64 Å", "log10_prefactor": 13.6}, {"step": "N(CH3)2* → CH3NCH2* + H*", "rev-vdW-DF2": [-0.59, 0.92, 3.7, 5.2, 6.2], "r²SCAN+rVV10": [0.93, 3.5, 5.0, 6.1], "optB88-vdW": [-0.54, 0.95, 3.4, 4.9, 6.0], "RPBE": [-0.34, 1.03, 2.4, 4.1, 5.4], "bonds_at_the_saddle": "C–H 1.77 Å", "log10_prefactor": 13.2}, {"step": "CH3NCH2* → CH3NCH2(g)", "rev-vdW-DF2": [2.44, 2.44, -6.7, -2.4, 0.6], "r²SCAN+rVV10": [2.75, 2.75, -10.1, -5.2, -1.7], "optB88-vdW": [2.41, 2.41, -6.5, -2.2, 0.8], "RPBE": [1.48, 1.48, 3.5, 6.0, 7.8], "log10_prefactor": 19.0}, {"step": "SiH* → Si* + H*", "rev-vdW-DF2": [-0.28, 0.56, 7.5, 8.5, 9.2], "r²SCAN+rVV10": [-0.32, 0.56, 7.5, 8.5, 9.2], "optB88-vdW": [-0.27, 0.62, 6.9, 8.0, 8.8], "RPBE": [-0.26, 0.6, 7.1, 8.2, 8.9], "bonds_at_the_saddle": "Si–H 2.02 Å", "log10_prefactor": 13.5}, {"step": "2 H* → H2*", "times": "2", "values": "as above"}, {"step": "H2* → H2(g)", "times": "2", "values": "as above"}]}]}, "competing_reactions": {"fastest_steps_of_each_reactant_and_ligand": {"Ni(EtCp)2*": [{"step": "Ni(EtCp)2* → Ni(cyclo[C(CHCH3)CHCHCHCH])(EtCp)* + H*", "values": "as above"}, {"step": "Ni(EtCp)2* → Ni(EtCp)* + (EtCp)*", "note": "Its top isn't a converged saddle, but is held where a learned potential's was.", "rev-vdW-DF2": [-2.84, 4.9, 6.2, 7.1], "r²SCAN+rVV10": [-3.13, 0.49, 7.8, 8.5, 9.1], "optB88-vdW": [-2.74, 0.78, 4.8, 6.1, 7.0], "RPBE": [-2.06, 1.32, -1.0, 1.3, 2.9], "log10_prefactor": 12.9}, {"step": "Ni(EtCp)2* → Ni(EtCp)2(g)", "rev-vdW-DF2": [2.15, 2.15, -1.7, 2.1, 4.8], "r²SCAN+rVV10": [2.03, 2.03, -0.4, 3.2, 5.7], "optB88-vdW": [2.21, 2.21, -2.4, 1.6, 4.3], "RPBE": [0.59, 0.59, 13.0, 13.1, 13.1], "log10_prefactor": 21.0}], "SiH3N(CH3)2*": [{"step": "SiH3N(CH3)2* → N(CH3)2* + SiH3*", "rev-vdW-DF2": [-0.63, 0.0, 13.0, 13.1, 13.1], "r²SCAN+rVV10": [-0.68, 0.0, 13.0, 13.1, 13.1], "optB88-vdW": [-0.67, 0.0, 13.0, 13.1, 13.1], "RPBE": [-0.93, 0.0, 13.0, 13.1, 13.1], "bonds_at_the_saddle": "N–Si 2.69 Å", "log10_prefactor": 13.1}, {"step": "SiH3N(CH3)2* → SiH2N(CH3)2* + H*", "values": "as above"}, {"step": "SiH3N(CH3)2* → SiH3N(CH3)2(g)", "rev-vdW-DF2": [1.21, 1.21, 6.2, 8.2, 9.6], "r²SCAN+rVV10": [1.4, 1.4, 4.3, 6.6, 8.3], "optB88-vdW": [1.24, 1.24, 6.0, 8.0, 9.5], "RPBE": [0.09, 0.09, 13.0, 13.1, 13.1], "log10_prefactor": 18.9}], "(EtCp)*": [{"step": "(EtCp)* → cyclo[C(CHCH3)CHCHCHCH]* + H*", "rev-vdW-DF2": [0.12, 1.3, 1.0, 3.1, 4.7], "r²SCAN+rVV10": [0.09, 1.44, -0.4, 1.9, 3.6], "optB88-vdW": [0.08, 1.36, 0.4, 2.7, 4.2], "RPBE": [0.12, 1.44, -0.4, 2.0, 3.7], "bonds_at_the_saddle": "C–H 2.04 Å", "log10_prefactor": 14.6}]}, "the_precursor_alone": {"about": "One dose and purge of the precursor on the clean face at 400 °C, in rev-vdW-DF2's simulation.", "gases_given_off_less_taken_up_per_nm2": {"cyclo[C(CHCH3)CHCHCHCH](g)": 47, "H2(g)": 24, "Ni(EtCp)2(g)": -24, "EtCpH(g)": 0.0059}, "left_on_each_nm2": {"Ni*": 7.6, "Ni(cyclo[C(CHCH3)CHCHCHCH])*": 2.3}, "one_of_its_routes": "Ni(EtCp)2(g) → Ni* + 2 cyclo[C(CHCH3)CHCHCHCH](g) + H2(g)", "steps": [{"step": "Ni(EtCp)2(g) → Ni(EtCp)2*", "values": "as above"}, {"step": "Ni(EtCp)2* → Ni(cyclo[C(CHCH3)CHCHCHCH])(EtCp)* + H*", "values": "as above"}, {"step": "Ni(cyclo[C(CHCH3)CHCHCHCH])(EtCp)* → Ni(EtCp)* + cyclo[C(CHCH3)CHCHCHCH]*", "values": "as above"}, {"step": "Ni(EtCp)* → Ni(cyclo[C(CHCH3)CHCHCHCH])* + H*", "values": "as above"}, {"step": "Ni(cyclo[C(CHCH3)CHCHCHCH])* → Ni* + cyclo[C(CHCH3)CHCHCHCH]*", "values": "as above"}, {"step": "cyclo[C(CHCH3)CHCHCHCH]* → cyclo[C(CHCH3)CHCHCHCH](g)", "times": "2", "values": "as above"}, {"step": "2 H* → H2*", "values": "as above"}, {"step": "H2* → H2(g)", "values": "as above"}]}, "by_thermodynamics": {"about": "Each reactant's most favourable overall reaction by itself or with the film, whatever its rate, among the calculated solids and this network's gases, by rev-vdW-DF2's free energy at 300 °C.", "Ni(EtCp)2": {"reaction": "29 NiSi(s) + Ni(EtCp)2(g) → 15 Ni2Si(s) + 14 SiC(s) + 9 H2(g)", "electronic energy, and free energy at 200, 300 and 400 °C with each gas at 1 bar, in eV": {"rev-vdW-DF2": [-4.05, -9.72, -10.52, -11.3], "r²SCAN+rVV10": [-5.34, -11.01, -11.81, -12.59], "optB88-vdW": [-5.09, -10.76, -11.56, -12.34], "RPBE": [-0.19, -5.87, -6.67, -7.44]}, "agreement": "The functionals agree on the sign at 300 °C, where they differ by up to 5.14 eV, or 51% of its mean size."}, "SiH3N(CH3)2": {"reaction": "7/2 NiSi(s) + SiH3N(CH3)2(g) → 7/4 Ni2Si(s) + 1/4 Si3N4(s) + 2 SiC(s) + 9/2 H2(g)", "electronic energy, and free energy at 200, 300 and 400 °C with each gas at 1 bar, in eV": {"rev-vdW-DF2": [-1.51, -3.78, -4.11, -4.44], "r²SCAN+rVV10": [-1.75, -4.02, -4.35, -4.69], "optB88-vdW": [-1.69, -3.96, -4.29, -4.62], "RPBE": [-0.45, -2.72, -3.05, -3.38]}, "agreement": "The functionals agree on the sign at 300 °C, where they differ by up to 1.30 eV, or 33% of its mean size."}}, "decomposition_in_the_gas": {"method": "Single points in Gaussian bases in our DFT code, on PBE0-D3(BJ) structures, for the single steps that a search with the learned potential OrbMol-v2 found likeliest. Saddles have transition-state theory's rates, and bonds that break without one a ceiling, from rejoining at every collision. The rates are for 10 Pa of the vapour in 100 Pa of N2, and are forward ones alone, so less is lost where the products rejoin. Surfaces, chains and routes of several steps aren't counted, and can be far faster. Against 5 measured rates of silanes' and aluminium alkyls' eliminations at high pressure, the rates were off by a mean factor of 18.1 in ωB97M-V, 19.8 in PBE0-D3(BJ) and 86.0 in r²SCAN-D4. As free-energy barriers, in ωB97M-V, 8 differences between them of over 0.2 eV (0.68 on average) were 29% off, and 100% had the right sign. So ωB97M-V missed our pass mark (tenfold, with differences under 50% off and 85% right in sign). No transition metal's rate was checked, nor the slowing at low pressure. These rates aren't in the simulation.", "Ni(EtCp)2": {"fastest_at_400_°C": "Ni(EtCp)2 → NiH(EtCp) + cyclo[C(CHCH3)CHCHCHCH]", "log10 of a ceiling on the calculated channels' forward rate per second at 200, 300 and 400 °C": {"ωB97M-V": [-12.8, -8.1, -4.6], "PBE0-D3(BJ)": [-11.4, -7.0, -3.7], "r²SCAN-D4": [-8.5, -4.0, -0.8], "ωB97M(2)": [-11.2, -6.0, -2.4]}}, "SiH3N(CH3)2": {"fastest_at_400_°C": "SiH3N(CH3)2 → SiHN(CH3)2 + H2", "log10 of the calculated channels' forward rate per second at 200, 300 and 400 °C": {"ωB97M-V": [-14.8, -9.8, -6.3], "PBE0-D3(BJ)": [-13.4, -8.7, -5.3], "r²SCAN-D4": [-12.9, -8.3, -4.9], "ωB97M(2)": [-15.8, -10.6, -7.0], "CCSD(T)": [-15.0, -10.0, -6.5]}}}}, "simulated_growth": {"about": "Simulated every 25 °C. Growth is the metal's atoms a nm² in the last cycle, and counts from 0.15. It's unlimited, as in chemical vapour deposition, if it's over 30 or if a dose of the precursor by itself still deposits over a quarter as much after 200 to 1,900 s of it, on the shared steps, which lack any traps or routes that this cycle's add. That deposit may then still be changing, by tenfold or more. What one reactant deposits otherwise is named at about that share, and etching is a net loss of the metal. Such rates assume an endless supply of gas. Self-limited growth needn't be saturated, since the cycle may clear the residues that stop a reactant by itself. A window is where growth is self-limited, the metal's share of the deposit is within 9 at.% of the film's, the precursor doesn't go on depositing with its residues, and no foreign solid is named. One is named only if it's favoured at the end of every dose (in unlimited growth, of the precursor's), among the elements and the incomplete set of compounds, nearly all binary, that were calculated. The face also has to hold over one atom a nm² of each of its foreign elements, even if only in whole ligands, so a solid may be favoured within a window too. Of several, the one that gains most for each of its atoms is named, though another may be more stable. Where the cycles swing, and no solid passes that test in all of them, one that passes it in over half of them is named. All four functionals put every checked deposition from a halide, a carbonyl or RuO4 too far uphill, by about half of its enthalpy's mean size, so a lack of growth, or etching, may be false even where they agree.", "doubt": "Any metal from the precursor by itself grows at this compound face's rates, though it would soon cover the face, so such growth may be false. The precursor's carbon has no sink in the model's main runs, so any that stays shuts the face, and limits the growth by assumption. A lack of deposition by the precursor alone, or a window's upper end, is therefore no sign that it's stable. In the other limit, if its carbon can also become graphite with no barrier, which may be too easy, the precursor alone first goes on depositing at 325 °C in rev-vdW-DF2. Only bare C atoms and chains become graphite, so any other fragments can jam the face, and delay that by over 100 K. ", "rev-vdW-DF2": {"outcomes": {"50 to 150 °C": "no growth of NiSi, with solid Si3N4 favoured", "175 °C": "no growth of NiSi, with solid SiC favoured", "200 to 225 °C": "no growth of NiSi, with solid C favoured", "250 to 550 °C": "no growth of NiSi, with solid SiC favoured", "575 to 650 °C": "no growth of NiSi, with solid SiC favoured; the precursor by itself deposits more if its residues can form Ni3C (which is unstable to its elements at 300 °C, and so stands for an impure film)"}, "°C": [100, 150, 200, 250, 300, 350, 400], "Ni in a cycle": [0, 0, 0, 0, 0, 0.0051, 0], "Si in a cycle": [0, 0, 0.0055, 0, 0, 0.01, 0], "Ni from the precursor alone, with no sink for its carbon": [0.018, 0.018, 0.013, 0, 0.075, 0.55, 3.0], "Ni from the precursor alone, if its residues can form solids, and its carbon graphite, with no barrier": [0.018, 0.018, 0.013, 0, 0.075, 0.55, 3.0], "still_changing_in_the_last_cycle": "50, 375 and 575 to 600 °C", "earlier_cycles_that_did_grow_where_the_last_doesn't,_if_ten_or_more": {"175 °C": 10, "200 °C": 16, "250 °C": 17, "275 °C": 13, "300 °C": 12, "325 °C": 13, "350 °C": 11, "375 °C": 11, "400 °C": 12}, "where_the_layer_swings_from_cycle_to_cycle_so_that_the_last_ones'_mean_is_given": "225 °C", "C left in broken ligands by its first dose": [15, 16, 17, 17, 17, 17, 16], "at_400_°C_where_the_cycles_give_no_growth": {"left_on_each_nm2": {"Si*": 13, "cyclo[C(CCH2)CCCHCH]*": 1.5, "cyclo[C(CCH)CCHCHCH]*": 0.68, "CCC*": 0.3}, "most_limiting_step": "Ni(EtCp)2* → Ni(cyclo[C(CHCH3)CHCHCHCH])(EtCp)* + H*, in the dose and purge of Ni(EtCp)2. Its barrier on the bare face is 0.95 eV. Made ten times faster both ways, it raises the growth a few cycles later from 0.0003 to 0.00078, the most of 30 tried that pile up no residue. Over the last 20 of 200 more cycles the mean growth is 0.00022 with that haste, and 9.8e-05 without."}}, "r²SCAN+rVV10": {"outcomes": {"50 to 175 °C": "no growth of NiSi, with solid Si3N4 favoured", "200 to 475 °C": "no growth of NiSi, with solid SiC favoured", "500 to 650 °C": "no growth of NiSi, with solid SiC favoured; the precursor by itself deposits more if its residues can form Ni3C (which is unstable to its elements at 300 °C, and so stands for an impure film)"}, "°C": [100, 150, 200, 250, 300, 350, 400], "Ni in a cycle": [0, 0, 0, 0.0076, 0, 0, 0], "Si in a cycle": [0, 0, 0.0052, 0.015, 0, 0.0052, 0], "Ni from the precursor alone, with no sink for its carbon": [0, 0.013, 0.01, 0.0056, 0.027, 0.026, 0.13], "Ni from the precursor alone, if its residues can form solids, and its carbon graphite, with no barrier": [0, 0.013, 0.01, 0.0056, 0.027, 0.026, 0.13], "still_changing_in_the_last_cycle": "50, 175, 250 and 350 °C", "earlier_cycles_that_did_grow_where_the_last_doesn't,_if_ten_or_more": {"250 °C": 10}, "C left in broken ligands by its first dose": [17, 14, 16, 17, 17, 17, 17], "at_400_°C_where_the_cycles_give_no_growth": {"left_on_each_nm2": {"Si*": 13, "CHCHC*": 1.7, "cyclo[C(CCH2)CCCHCH]*": 0.97, "CHCC*": 0.7}, "most_limiting_step": "C2H2* → C2H2(g), in the dose and purge of SiH3N(CH3)2. Its barrier on the bare face is 3.17 eV. Made ten times faster both ways, it raises the growth a few cycles later from 0.0012 to 0.0046, the most of 28 tried that pile up no residue. Over the last 20 of 200 more cycles the mean growth is 0.0023 with that haste, and 0.00078 without."}}, "optB88-vdW": {"outcomes": {"50 to 150 °C": "no growth of NiSi, with solid Si3N4 favoured", "175 to 225 °C": "no growth of NiSi, with solid C favoured", "250 to 300 °C": "no growth of NiSi, with solid SiC favoured", "325 to 350 °C": "no growth of NiSi, with solid C favoured", "375 to 425 °C": "no growth of NiSi, with solid SiC favoured", "450 °C": "unlimited growth, off the film's composition, with solid C favoured; a dose converts or removes nearly all of the main solid within reach, so the amounts may depend on that assumed depth", "475 °C": "unlimited growth, off the film's composition, with solid C favoured", "500 to 550 °C": "no growth of NiSi, with solid SiC favoured", "575 to 600 °C": "unlimited growth, off the film's composition, with solid C favoured", "625 to 650 °C": "no growth of NiSi, with solid SiC favoured"}, "°C": [100, 150, 200, 250, 300, 350, 400], "Ni in a cycle": [0, 0, 0.011, 0, 0, 0.01, 0], "Si in a cycle": [0, 0, 0.022, 0, 0, 0.021, 0], "Ni from the precursor alone, with no sink for its carbon": [0.023, 0.0077, 0, 0.028, 0.24, 1.7, 8.6], "Ni from the precursor alone, if its residues can form solids, and its carbon graphite, with no barrier": [0.023, 0.0077, 0, 0.028, 0.24, 1.7, 8.6], "still_changing_in_the_last_cycle": "50, 150, 200 to 225, 325 to 375 and 625 to 650 °C", "earlier_cycles_that_did_grow_where_the_last_doesn't,_if_ten_or_more": {"175 °C": 11, "225 °C": 19, "250 °C": 13, "275 °C": 10, "325 °C": 11, "350 °C": 55, "375 °C": 34, "400 °C": 20}, "C left in broken ligands by its first dose": [16, 14, 17, 17, 17, 17, 16], "at_400_°C_where_the_cycles_give_no_growth": {"left_on_each_nm2": {"Si*": 13, "cyclo[C(CCH2)CCCHCH]*": 1.7, "cyclo[C(CCH)CCHCHCH]*": 0.81, "CCC*": 0.1}, "most_limiting_step": "Ni(EtCp)2* → Ni(cyclo[C(CHCH3)CHCHCHCH])(EtCp)* + H*, in the dose and purge of Ni(EtCp)2. Its barrier on the bare face is 0.94 eV. Made ten times faster both ways, it raises the growth a few cycles later from 0.00012 to 0.00073, the most of 30 tried that pile up no residue. Over the last 20 of 200 more cycles the mean growth is 0.00016 with that haste, and 9.7e-05 without."}}, "RPBE": {"outcomes": {"50 to 75 °C": "no growth of NiSi, with solid Si3N4 favoured", "100 to 125 °C": "no growth of NiSi, with solid SiC favoured", "150 to 200 °C": "no growth of NiSi, with solid C favoured", "225 °C": "no growth of NiSi, with solid SiC favoured", "250 °C": "no growth of NiSi, with solid C favoured", "275 to 650 °C": "no growth of NiSi"}, "°C": [100, 150, 200, 250, 300, 350, 400], "Ni in a cycle": [0, 0, 0, 0, 0, 0, 0], "Si in a cycle": [0, 0, 0, 0, 0, 0, 0], "Ni from the precursor alone, with no sink for its carbon": [0, 0, 0, 0, 0, 0, 0], "Ni from the precursor alone, if its residues can form solids, and its carbon graphite, with no barrier": [0, 0, 0, 0, 0, 0, 0], "still_changing_in_the_last_cycle": "50 and 100 °C", "C left in broken ligands by its first dose": [0, 0, 0, 0, 0, 0, 0], "at_400_°C_where_the_cycles_give_no_growth": {"left_on_each_nm2": {"Si*": 13}, "most_limiting_step": "Ni(EtCp)2* → Ni(cyclo[C(CHCH3)CHCHCHCH])(EtCp)* + H*, in the dose and purge of Ni(EtCp)2. Its barrier on the bare face is 0.81 eV. Made ten times faster both ways, it raises the growth a few cycles later from 0.0015 to 0.015, the most of 12 tried that pile up no residue. Over the last 20 of 200 more cycles the mean growth is 0.015 with that haste, and 0.0015 without."}}, "rev-vdW-DF2, if every adsorbate crowds every other": {"50 to 100 °C": "no growth of NiSi, with solid Si3N4 favoured", "125 to 150 °C": "no growth of NiSi, with solid SiC favoured", "175 to 200 °C": "no growth of NiSi", "225 °C": "no growth of NiSi, with solid SiC favoured", "250 to 325 °C": "no growth of NiSi, with solid C favoured", "350 to 650 °C": "no growth of NiSi"}}, "one_simulated_cycle": {"about": "Cycle 100 of rev-vdW-DF2's simulation at 400 °C, on each nm². Only the largest amounts are given.", "doses": [{"dose": "Ni(EtCp)2", "gases_given_off_less_taken_up": {}, "left_after_its_purge": {"Si*": 13, "cyclo[C(CCH2)CCCHCH]*": 1.5, "cyclo[C(CCH)CCHCHCH]*": 0.69, "CCC*": 0.3, "cyclo[C(C)CCHCHCH]*": 0.25, "CHCC*": 0.12}, "change_in_solids": {}}, {"dose": "SiH3N(CH3)2", "gases_given_off_less_taken_up": {}, "left_after_its_purge": {"Si*": 13, "cyclo[C(CCH2)CCCHCH]*": 1.5, "cyclo[C(CCH)CCHCHCH]*": 0.68, "CCC*": 0.3, "cyclo[C(C)CCHCHCH]*": 0.25, "CHCC*": 0.12}, "change_in_solids": {}}]}, "simulated_window_up_to_400_°C": {"rev-vdW-DF2": "none", "r²SCAN+rVV10": "none", "optB88-vdW": "none", "RPBE": "none", "agreement": "No functional has one.", "rev-vdW-DF2, if every adsorbate crowds every other": "none"}}